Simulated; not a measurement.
{"material": "amorphous SiO₂/largely crystalline HfO₂ with an oxide layer of 75% Gd and 25% V", "family": "dipole layers between amorphous silica and largely crystalline hafnia", "design": {"dopant": "V", "codopant": "Gd", "share": 75}, "added_cations_1e14_per_cm2": {"Gd": 5.44, "V": 1.81}, "method": "Learned potentials made this structure. NEP89 quenched the two films, and PET-MAD relaxed them, and then, with every mass set to 25 u, melted the middle of the stack at 5000 K, held it at 3200 K for 4.5 ps, cooled it to 1400 K in 9 ps and then to 100 K, and relaxed it. r²SCAN in VASP at 420 eV (PAW, Γ point, dipole correction) then relaxed it for up to 12 steps, towards 0.12 eV/Å. Atoms tagged 0 stayed where the potentials put them, and those tagged 2 moved as one body. A threshold shift is the vacuum step of a blank, which is the same stack with a layer of HfO₂, less this stack's. The learned potential is poor for open 4f shells, so it melted Y in place of Gd, and only the DFT relaxation tells the two apart. There Gd is trivalent, with its 4f electrons held in the core, so their levels are left out of the gap. Our DFT code has no PAW file of Eu, Gd or Yb with 4f in the core, so VASP calculated these cells. The undoped ones are our DFT code's.", "check_against_measurements": "This method missed its check: for six elements, differences between mean shifts were 0.32 V off, where 0.25 was allowed and predicting no change gives 0.44. That supports a large change's direction, and not its size. The other quantities are unchecked. Measured with Gd alone, in other stacks: about −0.35 V from a cap of unknown dose, though +0.11 V without the gate's silicon overlayer (Caraveo-Frescas et al., Applied Physics Letters, 2012). No measured shift was compared for V.", "limits": "There is no silicon channel, gate metal or fixed charge, and the layer was put at the interface by hand. The potentials have no explicit long-range electrostatics. PET-MAD's energies favour large dipoles more than r²SCAN's do, so it probably exaggerates differences between layers. The slab's free faces can set its gap. The melt's height is fixed by an assumed volume for each oxide, which the added thickness mostly repeats.", "note": "This is one small glass. Its step scatters from glass to glass by 0.6 to 1.2 V, depending on the layer, so only the mean of many is a prediction. A state's shares are of its weight inside VASP's PAW spheres, and another division would give other shares.", "zero_of_the_shifts": "The blank only adds HfO₂ to HfO₂, which should shift nothing, yet its vacuum step lies 0.26 ± 0.05 V from that of the stack with no layer, for an unknown cause. So the zero of these shifts is unsure by about that much, and those from the blank were mostly more negative than the measured ones.", "threshold_shift_of_all_cells_V": {"mean": -0.349, "standard_error": 0.066, "cells": 128, "mean_from_the_stack_with_no_layer": -0.084}, "r2SCAN": {"vacuum_step_hafnia_less_silica_eV": -0.944, "slab_gap_eV": 2.686, "highest_filled_state_shares": {"O": 0.88, "Si": 0.01, "Hf": 0.01, "Gd": 0.07, "V": 0.03}, "lowest_empty_state_shares": {"O": 0.19, "Si": 0.0, "Hf": 0.02, "Gd": 0.03, "V": 0.76}, "threshold_shift_V": -0.641, "largest_force_left_eV_per_angstrom": 0.371, "dopants": {"Gd": {"effective_coordination_number": 5.62, "oxygen_bond_angstrom": 2.304, "share_of_its_oxygens_on_Si": 0.19, "share_of_its_oxygens_on_Hf": 0.59}, "V": {"effective_coordination_number": 3.91, "oxygen_bond_angstrom": 1.714, "share_of_its_oxygens_on_Si": 0.0, "share_of_its_oxygens_on_Hf": 0.38}}, "Si_O_Si_bridges": 47, "oxygens_on_one_Si": 3, "O_O_bonds": 0}, "structure_from_the_learned_potentials": {"cell_angstrom": [10.5, 10.5, 29.0], "elements": "O O Si O O O O Si O O O Si O O O Si O Si Si O O O O O O O Si O Si Si O O O Si O O Si O Si O Si O O O O Si O O Si O Si O O O O Si O O Si O O Si Si O O Si Si O Si Si O O O Hf O Hf O Hf Hf Hf Hf Hf O O O O O Hf O O O O O O O Hf O Hf O Hf O Hf O O Hf O Hf O Hf O O O Hf O O O O Hf O O O O O Hf O Hf Hf O O O Hf O Hf O O O O Hf O Hf O O O O Gd V O Gd Gd Gd Gd O O V O O O O O O Gd O O O O O", "tags": "0111011001111001111101001101100101010000011001100000110001111011000011011112221212222212111212112221222111221211112221221212112112111111222221211111111111111111111111", "positions_angstrom": [[8.967, 6.445, 8.05], [10.048, 0.113, 13.108], [2.267, 2.808, 11.372], [5.023, 6.693, 9.692], [9.405, 0.626, 7.936], [8.38, 6.436, 12.352], [9.381, 5.018, 10.251], [9.169, 3.607, 6.181], [5.308, 5.463, 5.222], [6.086, 2.004, 10.608], [10.083, 7.334, 15.478], [7.622, 7.728, 11.716], [3.511, 7.842, 11.526], [7.286, 8.563, 7.814], [1.901, 3.538, 7.463], [1.12, 0.614, 12.906], [7.932, 10.379, 10.245], [2.046, 4.388, 8.823], [9.303, 10.331, 9.339], [2.781, 9.576, 9.62], [4.008, 9.13, 7.303], [3.64, 4.693, 8.989], [6.119, 5.39, 7.655], [0.86, 5.498, 8.723], [4.613, 10.268, 11.305], [7.913, 1.385, 12.378], [3.455, 10.267, 8.298], [6.17, 6.686, 17.927], [3.206, 9.408, 11.193], [6.698, 5.622, 6.103], [3.082, 10.198, 5.141], [10.154, 0.295, 10.661], [2.336, 0.606, 7.474], [8.823, 0.124, 11.74], [7.866, 4.524, 5.756], [1.079, 1.977, 12.029], [9.377, 0.523, 6.309], [7.292, 7.122, 5.747], [1.704, 3.716, 5.86], [3.676, 7.601, 5.007], [1.979, 0.696, 5.879], [2.06, 9.964, 12.202], [6.043, 7.67, 12.012], [3.804, 6.419, 7.187], [4.608, 0.813, 8.821], [4.498, 4.196, 13.064], [7.588, 3.942, 11.665], [8.884, 2.026, 5.857], [8.414, 7.812, 8.724], [9.402, 3.874, 7.766], [4.685, 5.792, 8.378], [0.396, 0.261, 5.732], [1.621, 3.657, 10.191], [2.96, 3.629, 12.618], [2.661, 4.949, 5.297], [9.754, 5.168, 8.671], [0.123, 4.007, 5.499], [9.809, 4.482, 12.997], [6.854, 2.544, 11.923], [4.74, 5.427, 12.034], [7.767, 7.512, 10.144], [7.172, 8.71, 6.18], [8.861, 4.942, 11.787], [3.456, 1.958, 10.769], [8.358, 9.813, 5.811], [4.127, 9.036, 5.686], [3.829, 6.07, 5.604], [2.122, 2.226, 5.304], [4.81, 6.882, 11.305], [4.772, 1.12, 10.393], [5.762, 9.239, 5.514], [9.679, 8.798, 8.918], [4.152, 10.18, 16.318], [7.266, 3.08, 18.526], [0.357, 9.609, 20.337], [3.843, 9.372, 22.458], [0.342, 5.491, 23.938], [2.09, 1.535, 23.561], [0.258, 8.306, 18.744], [7.339, 4.128, 22.468], [5.548, 5.682, 19.796], [2.092, 6.788, 23.566], [9.082, 5.538, 21.986], [7.344, 7.936, 23.993], [9.079, 0.287, 21.975], [0.341, 7.934, 23.989], [3.809, 9.687, 20.333], [0.341, 4.125, 22.464], [3.571, 2.43, 16.388], [10.288, 10.485, 15.984], [10.402, 3.107, 15.757], [5.594, 8.258, 22.177], [3.822, 4.413, 20.342], [2.09, 5.537, 21.983], [1.457, 6.904, 17.629], [9.088, 1.624, 16.155], [7.339, 2.683, 23.991], [7.341, 9.374, 22.458], [9.088, 3.012, 22.174], [9.059, 5.693, 19.862], [9.09, 8.258, 22.174], [0.34, 9.373, 22.46], [7.336, 0.241, 23.932], [0.338, 4.367, 20.317], [7.455, 8.31, 18.674], [9.104, 4.252, 18.399], [9.087, 1.537, 23.56], [5.589, 3.011, 22.177], [2.112, 0.365, 19.847], [5.592, 5.54, 21.985], [5.578, 1.642, 18.133], [9.245, 1.737, 18.156], [0.34, 3.051, 18.748], [7.402, 2.769, 16.515], [3.843, 0.238, 23.931], [2.093, 3.008, 22.172], [0.341, 2.681, 23.984], [9.069, 0.499, 19.895], [5.588, 0.288, 21.973], [3.842, 7.932, 23.989], [7.321, 4.388, 20.257], [2.091, 8.258, 22.174], [5.719, 9.368, 18.417], [5.593, 6.787, 23.571], [7.37, 9.626, 20.337], [3.78, 2.951, 18.378], [5.589, 1.534, 23.561], [4.998, 7.284, 15.658], [2.077, 4.225, 18.354], [0.333, 0.24, 23.931], [5.522, 0.336, 19.817], [8.289, 9.075, 12.415], [2.186, 5.67, 19.821], [2.198, 8.329, 15.518], [0.308, 1.651, 20.181], [7.28, 6.897, 20.133], [7.338, 5.491, 23.948], [9.09, 6.788, 23.57], [3.838, 2.68, 23.991], [3.841, 4.124, 22.465], [2.088, 0.285, 21.978], [0.494, 6.87, 20.099], [3.841, 5.49, 23.94], [3.81, 6.782, 19.324], [3.986, 8.329, 17.491], [6.505, 6.85, 16.189], [1.373, 5.466, 15.198], [8.937, 9.27, 14.806], [2.074, 0.277, 16.303], [2.271, 3.426, 14.888], [9.501, 5.028, 15.019], [9.137, 7.054, 18.355], [3.776, 1.638, 19.891], [1.226, 7.031, 15.903], [1.962, 9.465, 18.249], [5.622, 2.961, 12.965], [7.652, 0.438, 15.298], [1.83, 1.646, 18.158], [7.487, 8.272, 16.341], [9.112, 9.563, 18.451], [5.615, 1.253, 16.001], [5.486, 4.173, 18.395], [1.829, 1.144, 14.283], [7.34, 1.617, 19.937], [7.398, 5.665, 15.36], [4.183, 4.449, 14.587]]}, "structure_after_r2SCAN": {"cell_angstrom": [10.5, 10.5, 29.0], "elements": "O O Si O O O O Si O O O Si O O O Si O Si Si O O O O O O O Si O Si Si O O O Si O O Si O Si O Si O O O O Si O O Si O Si O O O O Si O O Si O O Si Si O O Si Si O Si Si O O O Hf O Hf O Hf Hf Hf Hf Hf O O O O O Hf O O O O O O O Hf O Hf O Hf O Hf O O Hf O Hf O Hf O O O Hf O O O O Hf O O O O O Hf O Hf Hf O O O Hf O Hf O O O O Hf O Hf O O O O Gd V O Gd Gd Gd Gd O O V O O O O O O Gd O O O O O", "tags": "0111011001111001111101001101100101010000011001100000110001111011000011011112221212222212111212112221222111221211112221221212112112111111222221211111111111111111111111", "positions_angstrom": [[8.967, 6.445, 8.05], [9.958, 0.229, 13.114], [2.267, 2.831, 11.382], [5.009, 6.665, 9.714], [9.405, 0.626, 7.936], [8.44, 6.462, 12.328], [9.391, 5.02, 10.264], [9.169, 3.607, 6.181], [5.308, 5.463, 5.222], [6.015, 1.993, 10.629], [10.326, 6.65, 15.441], [7.606, 7.689, 11.643], [3.5, 7.804, 11.53], [7.286, 8.563, 7.814], [1.901, 3.538, 7.463], [1.054, 0.538, 12.712], [7.864, 10.448, 10.218], [2.049, 4.392, 8.826], [9.257, 10.365, 9.349], [2.784, 9.507, 9.564], [4.008, 9.13, 7.303], [3.647, 4.679, 8.966], [6.119, 5.39, 7.655], [0.86, 5.498, 8.723], [4.498, 10.277, 11.344], [7.804, 1.392, 12.414], [3.455, 10.267, 8.298], [6.203, 5.934, 17.364], [3.147, 9.337, 11.138], [6.698, 5.622, 6.103], [3.082, 10.198, 5.141], [10.084, 0.334, 10.688], [2.336, 0.606, 7.474], [8.729, 0.161, 11.735], [7.866, 4.524, 5.756], [1.06, 1.974, 11.971], [9.377, 0.523, 6.309], [7.292, 7.122, 5.747], [1.704, 3.716, 5.86], [3.676, 7.601, 5.007], [1.979, 0.696, 5.879], [1.85, 9.798, 12.002], [6.045, 7.638, 12.011], [3.804, 6.419, 7.187], [4.608, 0.813, 8.821], [4.482, 4.189, 13.136], [7.499, 3.974, 11.549], [8.884, 2.026, 5.857], [8.414, 7.812, 8.724], [9.402, 3.874, 7.766], [4.685, 5.792, 8.378], [0.396, 0.261, 5.732], [1.639, 3.743, 10.24], [3.012, 3.528, 12.648], [2.661, 4.949, 5.297], [9.754, 5.168, 8.671], [0.123, 4.007, 5.499], [9.649, 4.299, 13.02], [6.787, 2.589, 11.914], [4.706, 5.412, 12.084], [7.694, 7.442, 10.087], [7.172, 8.71, 6.18], [8.823, 4.895, 11.796], [3.373, 1.941, 10.68], [8.358, 9.813, 5.811], [4.127, 9.036, 5.686], [3.829, 6.07, 5.604], [2.122, 2.226, 5.304], [4.794, 6.841, 11.329], [4.71, 1.115, 10.399], [5.762, 9.239, 5.514], [9.646, 8.816, 8.989], [4.429, 9.361, 15.866], [7.637, 2.169, 17.937], [0.664, 8.64, 19.705], [4.167, 8.404, 21.802], [0.666, 4.523, 23.282], [2.414, 0.567, 22.905], [0.552, 7.391, 18.097], [7.663, 3.16, 21.812], [5.853, 4.774, 19.198], [2.416, 5.82, 22.91], [9.405, 4.57, 21.33], [7.667, 6.968, 23.336], [9.403, -0.681, 21.318], [0.665, 6.966, 23.332], [4.138, 8.717, 19.626], [0.665, 3.157, 21.807], [4.131, 1.698, 15.881], [10.581, 9.611, 15.518], [10.825, 2.326, 15.747], [5.918, 7.29, 21.521], [4.103, 3.404, 19.672], [2.414, 4.569, 21.326], [1.985, 6.104, 17.069], [9.424, 0.78, 15.499], [7.662, 1.715, 23.334], [7.664, 8.406, 21.802], [9.412, 2.043, 21.518], [9.382, 4.762, 19.248], [9.414, 7.29, 21.518], [0.664, 8.405, 21.803], [7.659, -0.727, 23.276], [0.671, 3.389, 19.629], [7.754, 7.398, 18.071], [9.405, 3.433, 17.725], [9.411, 0.569, 22.904], [5.913, 2.043, 21.52], [2.426, -0.531, 19.211], [5.916, 4.572, 21.328], [5.988, 0.822, 17.572], [9.473, 0.838, 17.547], [0.654, 2.122, 18.001], [7.884, 2.1, 15.864], [4.166, -0.73, 23.275], [2.416, 2.04, 21.515], [0.665, 1.713, 23.327], [9.396, -0.44, 19.253], [5.912, -0.68, 21.316], [4.165, 6.964, 23.332], [7.687, 3.418, 19.65], [2.415, 7.29, 21.518], [6.112, 8.586, 17.789], [5.916, 5.819, 22.914], [7.708, 8.666, 19.721], [4.188, 2.079, 17.871], [5.913, 0.566, 22.905], [5.174, 6.806, 15.035], [2.42, 3.355, 17.604], [0.657, -0.728, 23.274], [5.886, -0.538, 19.211], [8.318, 9.042, 12.267], [2.465, 4.722, 19.172], [2.328, 7.633, 14.765], [0.633, 0.678, 19.456], [7.572, 5.925, 19.475], [7.662, 4.523, 23.292], [9.414, 5.82, 22.914], [4.162, 1.712, 23.334], [4.165, 3.156, 21.809], [2.412, -0.683, 21.322], [0.798, 5.917, 19.429], [4.165, 4.522, 23.284], [4.098, 5.849, 18.934], [4.252, 7.516, 17.168], [6.545, 6.098, 15.622], [1.325, 4.768, 14.637], [9.189, 8.355, 14.433], [2.359, -0.594, 15.689], [2.518, 2.894, 14.979], [9.514, 4.241, 15.206], [9.415, 6.122, 17.768], [4.14, 0.676, 19.297], [1.517, 6.296, 15.367], [2.202, 8.628, 17.653], [5.602, 2.967, 12.978], [7.938, -0.466, 14.998], [2.25, 0.806, 17.549], [7.745, 7.362, 15.866], [9.413, 8.625, 17.823], [5.9, 0.367, 15.432], [5.876, 3.318, 17.806], [1.958, 0.845, 14.031], [7.687, 0.682, 19.362], [7.357, 4.875, 14.779], [4.175, 4.405, 14.666]]}, "run_times": ["melt and quench of 2 cells with the learned potential PET-MAD, 64 runs (166 atoms): 2,123 to 7,068 s each on 4 vCPUs (AMD EPYC, Intel Xeon).", "r²SCAN relaxation in VASP, 128 runs (166 atoms): 1,186 to 7,533 s each on 16 vCPUs (AMD EPYC, Intel Xeon).", "HSE06 single point in VASP, 4 runs (166 atoms): 1,596 to 2,105 s each on 16 vCPUs (AMD EPYC)."]}